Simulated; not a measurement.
{"formula": "Cs2Rb3TlBr6", "space_group": "C2/m", "property": "refractive index and optical absorption", "method": {"name": "r²SCAN+rVV10 by independent particles, moved to HSE06's gap, without excitons, local fields, phonons or spin–orbit coupling", "program": "dft", "known_error": "In our tests on 54 crystals with direct gaps over 1.2 eV, it missed the refractive index measured below the gap by 3% on average, while Abbe numbers were about a quarter too high, and absorption near the edge was often only half the measured."}, "notes": ["If p, d or f levels of Tl form a band edge, spin–orbit coupling mixes them, which can shrink the spread between polarisations.", "The onsets share the error of HSE06's gap. In our tests on ten halides of Tl or Pb, HSE06 without spin–orbit coupling missed the measured gap by 0.3 eV on average, either way.", "In our tests on five halides of Tl or Pb, HSE06's gap with the coupling was 0.4 to 1.0 eV narrower than the measured one.", "Coordinates of k are in the reciprocal axes of the conventional cell.", "The remaining notes are on the crystal's structure and ground state.", "Without spin–orbit coupling, the gap in r²SCAN+rVV10 of a halide of Tl or Pb is typically about 10% too narrow.", "With spin–orbit coupling a gap in r²SCAN+rVV10 is usually too narrow, so it needn't be nearer the real one than the gap without."], "caution": "Some of these results are doubtful; see the notes after them.", "values": {"refractive_index_at_long_wavelengths": 1.7, "electronic_permittivity": 2.88, "refractive_index_at_589_nm": 1.73, "birefringence_at_long_wavelengths": 0.007, "birefringence_at_589_nm": 0.008, "abbe_number": 28, "onset_of_direct_absorption_at_1_per_μm_eV": 4.83, "onset_above_band_gap_eV": 0.05, "onset_of_direct_absorption_at_10_per_μm_eV": 5.35, "direct_absorption_at_589_nm_per_μm": 0, "efficiency_of_an_ideal_solar_cell_0.5_μm_thick_by_direct_absorption_percent": 0.0}, "structure": {"cell": {"a": 21.387, "b": 4.888, "c": 9.837, "beta": 103.69}, "sites": [["Cs", "4i", 0.3352, 0, 0.1695], ["Rb", "2a", 0, 0, 0], ["Rb", "4i", 0.3322, 0, 0.6638], ["Tl", "2c", 0, 0, 0.5], ["Br", "4i", 0.1632, 0, 0.0936], ["Br", "4i", 0.1634, 0, 0.5704], ["Br", "4i", 0.4953, 0, 0.7405]], "relaxed_in": "r²SCAN+rVV10", "starting_structure": "a calculated one from the Alexandria database"}, "ground_state": {"method": "r²SCAN+rVV10", "program": "dft", "energy_above_hull_meV_per_atom": 30, "magnetic_order": "none"}, "notes_on_the_results": {"notes": ["Every transition is moved up by 0.56 eV, which makes the least direct gap 4.83 eV, as in HSE06. The band gap in HSE06 is 4.77 eV, and without phonons nothing is absorbed between the two.", "The transition across r²SCAN+rVV10's least direct gap, at the zone-boundary point k = (0, 0, 0.5), is allowed: its Kane energy 2|p|²/m is 1.38 eV, as a mean over polarisations.", "Some polarisation reaches 1 per μm at 4.83 eV, and at 5.20 eV all of them do, a spread of 0.37 eV. The first polarisation lies at 4° from c and the last along b, 90° apart.", "Up to 12 eV, the mean ε₂, smoothed by 0.1 eV, has peaks of 3.7 at 6.2 eV and 3.3 at 9.8 eV.", "Spin–orbit coupling, which is left out, narrows the least direct gap by 0.33 eV, and may move the onsets by as much."]}, "run_times": {"this_property": ["HSE06 single point with band energies (12 atoms, 15 k-points, bands at 7 k-points): 21 s on 16 vCPUs (Intel Xeon).", "r²SCAN+rVV10 single point with independent-particle optics (12 atoms, 36 k-points, 133 bands, k·p interpolation between the k-points): 78 s on 4 vCPUs (Intel Xeon).", "r²SCAN+rVV10 single point with independent-particle optics (12 atoms, 36 k-points, 1 k-point for the optics, 38 empty bands): 58 s on 4 vCPUs (Intel Xeon).", "Together these used 15 vCPU-minutes."]}}